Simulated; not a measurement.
{"formula": "TaPtZn", "space_group": "P-62m", "property": "electric field gradients and quadrupole couplings", "method": {"name": "r²SCAN", "program": "dft", "known_error": "These runs use's own PAW data, which differ from the ground state's."}, "notes": ["The gradients are for atoms at rest. Vzz is the tensor's principal value of largest size. A coupling is the size of eQVzz/h, for the isotope's tabulated quadrupole moment Q (Stone, IAEA, INDC(NDS)-0833, 2021). A site's number counts its element's sites in the structure's order.", "Spin–orbit coupling is left out, which can move the gradients at and beside Ta and Pt. In our tests it moved some heavy elements' by next to nothing, and Bi's in Bi₂Se₃ by over half."], "caution": "Some of these results are doubtful; see the notes after them.", "values": {"sites": {"Ta": {"Vzz_1e21_V_per_m2": 10.8, "asymmetry": 0.87, "isotope": "181Ta", "quadrupole_coupling_size_MHz": 831, "highest_NQR_line_MHz": 164}, "Pt1": {"Vzz_1e21_V_per_m2": 15.0, "asymmetry": 0.0, "Vzz_axis": "along c (towards a neighbouring Pt)"}, "Pt2": {"Vzz_1e21_V_per_m2": 12.1, "asymmetry": 0.0, "Vzz_axis": "along c (towards a neighbouring Pt)"}, "Zn": {"Vzz_1e21_V_per_m2": 3.58, "asymmetry": 0.1, "isotope": "67Zn", "quadrupole_coupling_size_MHz": 10.6, "highest_NQR_line_MHz": 3.16}}}, "structure": {"cell": {"a": 7.531, "c": 2.822}, "sites": [["Ta", "3f", 0.3633, 0, 0], ["Pt", "1a", 0, 0, 0], ["Pt", "2d", "1/3", "2/3", 0.5], ["Zn", "3g", 0.7011, 0, 0.5]], "relaxed_in": "r²SCAN", "starting_structure": "a calculated one from the Alexandria database"}, "ground_state": {"method": "r²SCAN", "program": "dft", "energy_above_hull_meV_per_atom": 14, "magnetic_order": "none"}, "notes_on_the_results": {"notes": ["By Löwdin's projections in the DFT code, Pt1's d orbitals hold 9.01 electrons, and dxy + dx²−y² − (dxz + dyz)/2 − dz² is −0.09, with z along the axis of Vzz; Pt2's d orbitals hold 8.89 electrons, and dxy + dx²−y² − (dxz + dyz)/2 − dz² is 0.00, with z along the axis of Vzz. These counts move charge from anions to cations, so they compare only between sites with like neighbours, and to about 0.03 electron. A positive imbalance makes Vzz more positive, but uneven p orbitals, which aren't counted, often outweigh it.", "The gradient at Pt1 and Pt2 is what is left of large parts that cancel.", "At Ta and Zn, a coarser mesh of k-points may change the gradient by up to a quarter, or by 0.04 × 10²¹ V/m² where it is small.", "We haven't compared a gradient at Pt1 and Pt2 with measurement, so the known error doesn't cover it.", "Where the asymmetry is near 1, Vzz's sign and axis say little."]}, "run_times": {"this_property": ["r²SCAN single point with electric field gradients (9 atoms, 3,509 k-points): 3.6 min on 4 vCPUs (Intel Xeon).", "r²SCAN single point with electric field gradients on a coarser k-mesh as a check (9 atoms, 1,782 k-points): 2.7 min on 4 vCPUs (Intel Xeon).", "r²SCAN single point (9 atoms, 833 k-points): 32 s on 4 vCPUs (AMD EPYC).", "Together these used 27 vCPU-minutes."]}}